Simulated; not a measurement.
{"formula": "Ca3Mg2In2", "space_group": "Immm", "property": "orbital make-up of the electronic states", "method": {"name": "r²SCAN, with Löwdin's projections of the states", "program": "our DFT code", "known_error": "In our tests on 61 crystals, our DFT code and VASP agreed within 0.05 eV on a centre and 1 point on a share nine times in ten, but another choice of orbitals often changes a share by 10 to 60% of itself, and typically moves a centre by 0.1 eV, or by 0.3 for an early metal's d and 0.7 for a metal's p."}, "notes": ["Our DFT code projects the states on free atoms' orbitals, made orthogonal by Löwdin's method, and our own script averages over energy, so counts and shares are approximate.", "A shell's centre is the mean energy of the middle 80% of its filled states, over all its element's atoms, and its marks are the means around their 10% and 90% points. Its count includes its share of the bonds, so a formally empty shell has one too.", "Energies are from the Fermi level, and states are counted down to −17 eV. A shell may have gaps between its marks, so its centre is a mean and needn't be a level. Weight in a distant band can pull a mark far out, and the centre too.", "Densities of states are of both spins, and are converged to about 5%, except beside narrow peaks and in dips. Those at the Fermi level are averaged over about 0.1 eV, so beside a steep edge they take in its tail.", "The rest of the states lies in shells that aren't named, such as most elements' outer s, or in no orbital, as between the atoms. Most metals' empty p shells aren't projected on, so their neighbours' counts and shares take in part of that weight.", "The empty d shell of Ca is projected on for the shares, and not for the counts.", "The d shell of Ca is wide enough to take in part of the neighbours' states, so its weight at the Fermi level can be too high.", "These states are calculated without spin–orbit coupling, which would split In 5p."], "values": {"filled_shells": {"In 5s": {"electrons_per_atom": 1.6, "centre_eV": -5.29, "lower_mark_eV": -6.5, "upper_mark_eV": -2.4}, "In 5p": {"electrons_per_atom": 3.5, "centre_eV": -1.43, "lower_mark_eV": -3.4, "upper_mark_eV": -0.4}}, "states_at_the_fermi_level_per_eV_per_atom": 0.41, "mean_states_per_eV_per_atom_in_ranges_from_the_fermi_level": {"−1.5 to 0 eV": 0.58, "−0.3 to 0 eV": 0.42, "0 to 0.3 eV": 0.44, "0 to 1.5 eV": 0.62}, "shares_at_the_fermi_level_percent": {"Ca 3d": 42, "In 5p": 32, "In 5s": 2, "the rest": 25}, "states_at_the_fermi_level_per_eV_per_atom_of_its_element": {"Ca 3d": 0.4, "In 5s": 0.023, "In 5p": 0.46}}, "structure": {"cell": {"a": 3.795, "b": 5.043, "c": 21.227}, "sites": [["Ca", "2a", 0, 0, 0], ["Ca", "4j", 0.5, 0, 0.3017], ["Mg", "4i", 0, 0, 0.4309], ["In", "4j", 0.5, 0, 0.1421]], "relaxed_in": "r²SCAN", "starting_structure": "a calculated one from the Alexandria database"}, "ground_state": {"method": "r²SCAN", "program": "our DFT code", "energy_above_hull_meV_per_atom": 43, "magnetic_order": "none"}, "notes_on_the_results": {"notes": ["Within 1.5 eV of the Fermi level the density of states, per eV and atom and averaged over about 0.1 eV, is highest (0.80) at +1.35 eV. Within 1.5 eV of the Fermi level it is lowest (0.40) at −0.05 eV."]}, "run_times": {"this_property": ["Our DFT code, r²SCAN single point with density of states, 2 runs (7 atoms, 10×10×10 k-mesh, 18×18×18 k-mesh for the density of states): 42 to 44 s each on 16 vCPUs (AMD EPYC).", "Of these, the runs added for the analysis of the shells (methods run: r²SCAN) used 11 vCPU-minutes.", "Of these, the runs added for the analysis of the Fermi level (methods run: r²SCAN) used 12 vCPU-minutes.", "A calculation may also rest on runs that weren't added for it."]}}